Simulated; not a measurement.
{"formula": "AgCrTiS4", "space_group": "P2/m", "property": "band gap and magnetic moments under pressure", "method": {"name": "r²SCAN, from cells of slightly less and more volume with the shape and atoms relaxed, at 0 K", "program": "dft", "known_error": "In our tests of r²SCAN on nine mostly stiff crystals without moments, the gap's dE/d ln V was on average 1.0 eV from the measured one and its dE/dP 7 meV per GPa, though a soft crystal's error per GPa can be many times that, and those tests say nothing of a magnet's slopes."}, "notes": ["The remaining notes are on the crystal's structure and ground state.", "r²SCAN can choose the wrong magnetic order, or give one to a crystal that really has none."], "caution": "The crystal's structure or ground state is in some doubt; see the notes after the results.", "values": {"gap_slope_with_pressure_meV_per_GPa": -42.4, "gap_slope_with_log_volume_eV": 2.56, "least_direct_gap_slope_with_log_volume_eV": 2.56, "log_moment_slope_with_log_volume": 0.18, "hydrostatic_bulk_modulus_GPa": 60.4}, "structure": {"cell": {"a": 5.958, "b": 3.479, "c": 6.441, "beta": 91.89}, "sites": [["Ag", "1a", 0, 0, 0], ["Cr", "1c", 0, 0, 0.5], ["Ti", "1h", 0.5, 0.5, 0.5], ["S", "2m", 0.3272, 0, 0.2854], ["S", "2n", 0.172, 0.5, 0.713]], "relaxed_in": "r²SCAN", "starting_structure": "a calculated one from the Materials Project"}, "ground_state": {"method": "r²SCAN", "program": "dft", "energy_above_hull_meV_per_atom": 13, "band_gap_eV": 0.23, "magnetic_order": "antiferromagnetic"}, "notes_on_the_results": {"notes": ["With 1% less and more volume (steps of 0.01 in ln V), and the shape and atoms relaxed, in the same magnetic order, the pressure changes by +0.63 and −0.58 GPa, which is a bulk modulus of 60.4 GPa. Each 1% of volume changes a by 0.23%, b by 0.21% and c by 0.57%, and the angles too.", "The r²SCAN gap changes by −25 meV when squeezed and by +26 meV when stretched, so dE/d ln V is 2.56 eV and dE/dP is −42.4 meV per GPa.", "The gap stays direct, so the least direct gap has nearly the same slope.", "The integral of the spin density's size, which is 0.49 μB per atom, changes by −0.18% when squeezed and by +0.18% when stretched, so d ln m/d ln V is 0.18.", "The remaining notes are on the crystal's structure and ground state.", "Another structure of this formula, one from the Materials Project in space group I2_12_12_1, lies 9 meV per atom below the crystal.", "Calculated moments can open a gap as narrow as this crystal's in one that is really a metal, as r²SCAN's do in TaSe₂, though a real gap may also be wider."]}, "run_times": {"this_property": ["r²SCAN relaxation in a fixed cell, 7 runs (14 atoms, 160 k-points, spin-polarised): from 23 s (1 step) to 47 s (3 steps) on 16 vCPUs (AMD EPYC), summing to 3.9 min.", "r²SCAN single point with band energies, 3 runs (14 atoms, 160 k-points, spin-polarised): from 25 s (bands at 159 k-points) to 33 s (bands at 161 k-points) on 16 vCPUs (AMD EPYC), summing to 84 s.", "Together these used 85 vCPU-minutes."]}}